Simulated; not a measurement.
{"formula": "Sc3Zn2Sn", "space_group": "Cmmm", "property": "orbital make-up of the electronic states", "method": {"name": "r²SCAN, with Löwdin's projections of the states", "program": "our DFT code", "known_error": "In our tests on 61 crystals, our DFT code and VASP agreed within 0.05 eV on a centre and 1 point on a share nine times in ten, but another choice of orbitals often changes a share by 10 to 60% of itself, and typically moves a centre by 0.1 eV, or by 0.3 for an early metal's d and 0.7 for a metal's p."}, "notes": ["Our DFT code projects the states on free atoms' orbitals, made orthogonal by Löwdin's method, and our own script averages over energy, so counts and shares are approximate.", "A shell's centre is the mean energy of the middle 80% of its filled states, over all its element's atoms, and its marks are the means around their 10% and 90% points. Its count includes its share of the bonds, so a formally empty shell has one too.", "In our tests against measurement (in arXiv:1505.05245 and arXiv:2007.11150), r²SCAN put the d states of Zn and Cd 1.6 to 3.2 eV too high.", "Energies are from the Fermi level, and states are counted down to −17 eV. A shell may have gaps between its marks, so its centre is a mean and needn't be a level. Weight in a distant band can pull a mark far out, and the centre too.", "Densities of states are of both spins, and are converged to about 5%, except beside narrow peaks and in dips. Those at the Fermi level are averaged over about 0.1 eV, so beside a steep edge they take in its tail.", "The rest of the states lies in shells that aren't named, such as most elements' outer s, or in no orbital, as between the atoms. Most metals' empty p shells aren't projected on, so their neighbours' counts and shares take in part of that weight.", "The d shell of Sc is wide enough to take in part of the neighbours' states, so its weight in the filled states and at the Fermi level can be too high.", "These states are calculated without spin–orbit coupling, which would split Sn 5p."], "values": {"filled_shells": {"Sc 3d": {"electrons_per_atom": 2.1, "centre_eV": -1.71, "lower_mark_eV": -5.1, "upper_mark_eV": -0.2}, "Zn 3d": {"electrons_per_atom": 9.9, "centre_eV": -7.37, "lower_mark_eV": -7.5, "upper_mark_eV": -7.2}, "Sn 5s": {"electrons_per_atom": 1.4, "centre_eV": -8.1, "lower_mark_eV": -9.4, "upper_mark_eV": -4.6}, "Sn 5p": {"electrons_per_atom": 3.4, "centre_eV": -2.98, "lower_mark_eV": -5.6, "upper_mark_eV": -1.2}}, "states_at_the_fermi_level_per_eV_per_atom": 0.56, "mean_states_per_eV_per_atom_in_ranges_from_the_fermi_level": {"−1.5 to 0 eV": 0.56, "−0.3 to 0 eV": 0.57, "0 to 0.3 eV": 0.53, "0 to 1.5 eV": 1.02}, "shares_at_the_fermi_level_percent": {"Sc 3d": 83, "Sn 5p": 3, "Zn 3d": 1, "the rest": 12}, "states_at_the_fermi_level_per_eV_per_atom_of_its_element": {"Sc 3d": 0.93, "Zn 3d": 0.013, "Sn 5s": 0.015, "Sn 5p": 0.11}}, "structure": {"cell": {"a": 4.785, "b": 14.376, "c": 3.458}, "sites": [["Sc", "2a", 0, 0, 0], ["Sc", "4i", 0, 0.3268, 0], ["Zn", "4j", 0, 0.172, 0.5], ["Sn", "2c", 0.5, 0, 0.5]], "relaxed_in": "r²SCAN", "starting_structure": "a calculated one from the Alexandria database"}, "ground_state": {"method": "r²SCAN", "program": "our DFT code", "energy_above_hull_meV_per_atom": 91, "magnetic_order": "none"}, "notes_on_the_results": {"notes": ["Within 1.5 eV of the Fermi level the density of states, per eV and atom and averaged over about 0.1 eV, is highest (1.43) at +1.30 eV. Within 1.5 eV of the Fermi level it is lowest (0.36) at the lower end of that range."]}, "run_times": {"this_property": ["Our DFT code, r²SCAN single point with density of states (6 atoms, 640 k-points, 4,275-point k-mesh for the density of states): 21 s on 16 vCPUs (AMD EPYC)."]}}